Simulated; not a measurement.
{"formula": "TiO2", "space_group": "P4_2/mnm", "property": "point defect", "of": {"defect": "interstitial Al"}, "method": {"name": "HSE06 supercell at one k-point, with the atoms relaxed from where r²SCAN left them after a search in PBEsol, and corrected for its size, with r²SCAN's changes of energy in a larger supercell of 192 atoms", "program": "VASP 6.6.1, with our DFT code for the band gap and the permittivities, and pydefect 0.10.1 for the correction", "known_error": "This sort of defect wasn't checked systematically, but donors' levels deeper than 0.1 eV were 0.3 eV from measured ones on average, and anion vacancies' 0.5 eV; those tests had no larger supercell and no relaxation in the hybrid. This method failed a later check on impurities of many sorts, though it would have passed without the cases in Ge. It missed 11 of 52 measured levels, and we allowed at most a fifth. With each missed one put at a band edge, it was off by 17% of the gap on average, and a guess of mid-gap by 24%. That leaves out 54 more, which it hadn't settled or hadn't been run for. Of the 33 in hosts other than Ge it missed 2, and was off by 9%, against that guess's 24%."}, "notes": ["Each charge's spin was chosen at a k-point that splits degenerate levels, and in PBEsol unless another came close there, so a higher one may be the true one. Only its likeliest places were calculated, so a lower one may have been missed. Only the nearest neighbours are listed, so longer bonds may be left out.", "In such a compound of Ti, HSE06's gap may be too wide as well as too narrow, and the levels' depths err with it.", "The remaining notes are on the crystal's structure and ground state.", "A real form can lie above another if it is made at high pressure or temperature. DFT can also misrank two forms, as r²SCAN puts rutile above anatase, and hcp Co above bcc.", "The gap in r²SCAN is typically 20 to 30% too narrow, by our tests."], "caution": "Some of these results are doubtful; see the notes after them.", "structure": {"cell": {"a": 4.597, "c": 2.954}, "sites": [["Ti", "2a", 0, 0, 0], ["O", "4f", 0.3046, 0.3046, 0]], "relaxed_in": "r²SCAN", "starting_structure": "a measured one from the Crystallography Open Database"}, "values": {"host_band_gap_eV": 3.4, "stable_charges": null, "transition_levels": [{"charges": "+3/+2", "above_valence_band_eV": 3.14, "below_conduction_band_eV": 0.26}, {"charges": "+2/+1", "above_valence_band_eV": null, "below_conduction_band_eV": null}, {"charges": "+1/0", "above_valence_band_eV": null, "below_conduction_band_eV": null}], "capture_of_a_carrier": {"charge_before": 2, "captures": "hole", "zero_phonon_line_eV": 3.14, "relaxation_energy_eV": 0.92, "mean_phonon_energy_meV": 81, "huang_rhys_factor": 11.4, "classical_barrier_to_nonradiative_capture_eV": 1.33, "emission_peak_if_radiative_eV": 2.21, "emission_width_at_300_K_eV": 0.67}}, "ground_state": {"method": "r²SCAN", "program": "our DFT code", "energy_above_hull_meV_per_atom": 14, "magnetic_order": "none"}, "notes_on_the_results": {"notes": ["Charges from +3 to +1 were calculated, in a supercell of 78 atoms whose images lie 9.7 Å apart. There, at one mean-value k-point, away from Γ, VASP relaxed eight defect structures with PBEsol, and then, with r²SCAN, the best at each charge that the defect held. A relaxation stops, often at its first step in the second functional, once it is predicted to gain under 4 meV more in the first or 8 meV in the second, and that gain is counted. One that runs out of steps may have up to 50 meV left. The size correction (after Kumagai and Oba) uses a static permittivity of over 200.", "VASP then relaxed the perfect cell and two of the defect's structures in HSE06, on the same lattice. The perfect cell's atoms moved by up to 0.01 Å, which gained 0.03 eV, and the defect's structures were given the same moves beforehand. The valence-band top is the perfect cell's highest level, moved by r²SCAN's step from its k-point to the true top. The gap of 3.40 eV is HSE06's by our DFT code on r²SCAN's structure, plus the 0.02 eV by which relaxing widened it at the cell's k-point.", "With r²SCAN, VASP also relaxed the states that are stable or nearly so in a larger supercell, of 192 atoms whose images lie 13.0 Å apart, and corrected them likewise. That changed their energies by +0.08 eV at +3 and +0.07 eV at +2. HSE06 wasn't run in that cell, and its energies at those charges are given the same changes.", "As the Fermi level rises through the gap, the defect's charge seems to go from +3 to +2, then +1, then 0. (+3/+2) lies 3.14 eV above the valence-band top and 0.26 eV below the conduction-band bottom. (+2/+1) isn't settled: at a charge of +1, a further electron may well be held like the one before it, but this method can't show by how much. (+1/0) isn't settled: at a charge of +1, a further electron may well be held like the one before it, but this method can't show by how much. It isn't known whether the defect can turn negative.", "Counting from the valence-band top, the study from r²SCAN's energies, in HSE06's gap of 3.38 eV on r²SCAN's structure, has (+3/+2) at 3.21 eV; (+2/+1) not settled; (+1/0) not settled. That study's energy at a charge of +2 isn't plain r²SCAN's, whose self-interaction tends to spread a carrier. The trapped electron's energy is taken from its orbital, as calculated in the same structure without that carrier. Not all of that study's levels are settled.", "At a charge of +3, it has 6 O at 1.77 to 1.97 Å. At a charge of +2, with one unpaired electron and 80% of the atoms' spin on one Ti, it has 6 O at 1.77 to 1.97 Å.", "The defect's own relaxation in HSE06 gained 0.04 eV at +3 and 0.07 eV at +2.", "At a charge of +2 the defect can capture a hole from the valence-band top, which frees 3.14 eV. The atoms then move, by 1.3 amu^½ Å in mass-weighted distance, and give 0.92 eV to phonons, so the emission peaks at 2.21 eV. Of that relaxation, 0.31 eV is the correction for the cell's size, mostly for the ions' polarisation beyond it. The motion and its forces are only those within the cell. By the forces that set off that motion, the phonons' mean energy is 81 meV, and so the Huang–Rhys factor is 11. That makes the band 0.64 eV wide at half its height in the cold, and 0.67 eV at 300 K. The two states' parabolas cross 1.3 eV up, which is the classical barrier to capture without light. Any error in HSE06's gap passes into these energies. Stiff modes rule the phonons' mean energy, so the Huang–Rhys factor is a lower bound. In our one test, HSE06 put the emission of C in GaN 0.6 eV too low.", "This defect has no settled list of stable charges in HSE06 or DD-RSH-CAM, so the functionals aren't compared on those, or on whether it has donor or acceptor levels. The one level that can be compared is (+3/+2): r²SCAN, HSE06 and DD-RSH-CAM put it 95%, 92% and 77% of the way up their gaps, and differ by 18% of the gap. Levels that aren't settled in r²SCAN, HSE06 or DD-RSH-CAM are left out of this comparison, and the functionals may differ more on those. These results aren't independent: each hybrid starts from r²SCAN's structures and spins and tries no other charge, and r²SCAN takes HSE06's band edges.", "The remaining notes are on the crystal's structure and ground state.", "The crystal lies 14 meV per atom above another structure of this formula, a measured one (COD 7206075) in space group I4_1/amd."]}, "run_times": {"this_property": ["Our DFT code, r²SCAN single point (6 atoms, 144 k-points): 5 s on 4 vCPUs (AMD EPYC).", "Our DFT code, HSE06 single point with band energies (6 atoms, 200 k-points, bands at 3 k-points): 17 s on 16 vCPUs (AMD EPYC).", "Our DFT code, r²SCAN single point with band energies (6 atoms, 490 k-points, bands at 4 k-points): 9 s on 4 vCPUs (Intel Xeon).", "Our DFT code, r²SCAN DFPT Γ-point phonons, permittivity and Born charges with their ground state (6 atoms, 216 k-points, further k-points of its own for the field's response): 23 s on 4 vCPUs (AMD EPYC).", "Our DFT code, r²SCAN DFPT Γ-point phonons with their ground state (6 atoms, 882 k-points): 14 s on 16 vCPUs (AMD EPYC).", "pydefect, finite-size charge corrections, 21 runs: 1 to 4 s each on 4 vCPUs (AMD EPYC), summing to 51 s.", "Its runs, timed or not, include those on the perfect crystal, and the semilocal search for the defect's structures."]}}